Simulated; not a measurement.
{"formula": "Ca3MgNi2", "space_group": "C2/m", "property": "relaxed structure and formation energy", "method": {"name": "r²SCAN+rVV10", "program": "dft"}, "notes": ["A learned potential took the relaxation's first steps, and DFT finished it. No distortion of lower symmetry was looked for, except any that an order of spins or orbitals brings, so the crystal may be unstable against one.", "The hull is built from a list of measured and predicted phases of these elements, in the same method. Most of those were relaxed by a learned potential and then loosely by DFT, which in a few left the potential's cell as it was.", "In our tests the cohesive energies of 22 transition metals missed by 0.4 eV per atom on average, and a compound carries its elements' errors in proportion.", "The states at the Fermi level are averaged over about 0.1 eV.", "A label such as Ca1 counts that element's sites, in the structure's order.", "The formation energy is relative to fcc Ca, hcp Mg and ferromagnetic fcc Ni.", "Our list of phases has no other structure of this formula, so none was compared."], "caution": "Some of these results are doubtful; see the notes after them.", "values": {"formation_energy_eV_per_atom": -0.054, "energy_above_hull_meV_per_atom": 42, "cohesive_energy_eV_per_atom": 3.1, "band_gap_eV": 0.0, "states_at_fermi_level_per_eV_per_atom": 0.6, "unenhanced_sommerfeld_coefficient_mJ_per_K2_per_mol_of_atoms": 1.41, "density_g_per_cm3": 2.72, "volume_Å3_per_atom": 26.63, "magnetic_order": "none", "dimensions_of_bonding": 3, "is_polar": false, "nearest_neighbours_Å": {"Ni–Ni": 2.32, "Mg–Ni": 2.6, "Ca–Ni": 2.82}, "neighbours": {"Ca1": "3 Ni (1 at 2.82 and 2 at 2.94 Å) and 2 Mg at 3.46 Å", "Ca2": "3 Ni (2 at 2.88 and 1 at 2.89 Å), 2 Mg at 3.32 Å and 7 Ca at 3.73 to 3.94 Å", "Ca3": "4 Ni (2 at 2.94, 1 at 2.98 and 1 at 3.09 Å), 2 Mg at 3.24 Å and 7 Ca at 3.74 to 3.93 Å", "Mg": "4 Ni (1 at 2.60, 2 at 2.64 and 1 at 2.76 Å) and 6 Ca (2 at 3.24, 2 at 3.32 and 2 at 3.46 Å)", "Ni1": "2 Ni at 2.33 Å (115° apart), 1 Mg at 2.76 Å and 6 Ca at 2.88 to 2.98 Å", "Ni2": "2 Ni at 2.32 Å (116° apart), 3 Mg (1 at 2.60 and 2 at 2.64 Å) and 4 Ca (1 at 2.82, 2 at 2.94 and 1 at 3.09 Å)"}, "shortest_distances_of_other_pairs_Å": {"Mg–Mg": 3.93}, "lowest_mixture_of_other_formulas": [{"formula": "Ca3Ni2", "space_group": "C2/m", "share_of_atoms": 0.625, "formation_energy_eV_per_atom": -0.078, "structure_is_from": "our own calculations"}, {"formula": "CaMg2", "space_group": "P6_3/mmc", "share_of_atoms": 0.25, "formation_energy_eV_per_atom": -0.133, "structure_is_from": "the Materials Project"}, {"formula": "CaNi2", "space_group": "Fd-3m", "share_of_atoms": 0.125, "formation_energy_eV_per_atom": -0.113, "structure_is_from": "the Materials Project"}], "energy_above_that_mixture_meV_per_atom": 42}, "structure": {"cell": {"a": 17.263, "b": 3.927, "c": 10.709, "beta": 118.31}, "sites": [["Ca", "4i", 0.0895, 0, 0.3957], ["Ca", "4i", 0.1066, 0, 0.995], ["Ca", "4i", 0.3525, 0, 0.2651], ["Mg", "4i", 0.2933, 0, 0.7228], ["Ni", "4i", 0.2585, 0, 0.9495], ["Ni", "4i", 0.2687, 0, 0.4634]], "relaxed_in": "r²SCAN+rVV10", "before_relaxation": {"source": "a calculated one from the Alexandria database", "space_group": "C2/m", "cell": {"a": 17.329, "b": 3.98, "c": 10.761, "beta": 118.49}, "sites": [["Ca", "4i", 0.0895, 0, 0.396], ["Ca", "4i", 0.1074, 0, 0.9962], ["Ca", "4i", 0.3536, 0, 0.265], ["Mg", "4i", 0.2925, 0, 0.7218], ["Ni", "4i", 0.2588, 0, 0.947], ["Ni", "4i", 0.2708, 0, 0.4628]]}}, "notes_on_the_results": {"notes": ["In a separate calculation of its elastic constants at 0 K, a strain lowered the structure's energy, so it came out mechanically unstable. These values are for it undistorted.", "The relaxed crystal is itself among the listed phases, one from Alexandria.", "No lower state came from starting with parallel or opposed spins."], "on_the_method": {"known_error": "On compounds with a large volume per atom in our tests, it missed measured formation enthalpies by 0.06 eV per atom and volumes by 1.7% on average. Its competing phases and elements may have used any of our builds. Put on one zero, their energies agreed within 0.13 meV per atom in nine of ten, but about one magnetic run in fifty ended in another state."}}, "run_times": {"relaxation_and_ground_state": ["The learned potential PET-OMat, first guess at the structure, which DFT may not use (12 atoms): 8 s on 4 vCPUs (AMD EPYC).", "r²SCAN+rVV10 single point (12 atoms, 36 k-points, spin-polarised): 39 s on 4 vCPUs (AMD EPYC).", "r²SCAN+rVV10 single point, 11 runs: from 7 s (12 atoms, 120 k-points, light settings) to 51 s (12 atoms, 108 k-points, spin-polarised, light settings) on 16 vCPUs (AMD EPYC), summing to 4.5 min.", "r²SCAN+rVV10 relaxation, 2 runs (12 atoms): 18 s (120 k-points, 6 steps) and 25 s (300 k-points, 4 steps) on 16 vCPUs (AMD EPYC).", "r²SCAN+rVV10 single point with band energies (12 atoms, 144 k-points, bands at 225 k-points): 25 s on 16 vCPUs (AMD EPYC).", "Together these used 94 vCPU-minutes."]}}